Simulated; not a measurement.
{"formula": "C6H10Ag2I2N2S2", "space_group": "P-1", "property": "effective masses", "method": {"name": "r²SCAN+rVV10 without spin–orbit coupling or phonons, as the bare bands' conductivity masses, averaged over each edge's carriers at 300 K", "program": "The DFT code and BoltzTraP2 26.3.1"}, "notes": ["A carrier's mass is the harmonic mean over directions.", "The distance to the next band is the least at one k-point, among the states within 0.1 eV of the edge.", "A density-of-states mass gives the effective density of states at 300 K, and can lie under the conductivity mass where a band isn't parabolic.", "Spin–orbit coupling on its heavy atoms can change the masses markedly.", "Coordinates of k are in the reciprocal axes of the conventional cell.", "The remaining notes are on the crystal's structure and ground state.", "r²SCAN+rVV10 puts Cu's and Ag's filled d levels too high, so such a compound's gap is typically 0.6 to 1.1 eV too narrow, and can close."], "caution": "Some of these results are doubtful; see the notes after them.", "structure": {"cell": {"a": 8.15, "b": 9.271, "c": 9.596, "alpha": 103.75, "beta": 106.83, "gamma": 103.7}, "sites": [["Ag", "2i", 0.1145, 0.4391, 0.0888], ["Ag", "2i", 0.3246, 0.4512, 0.8684], ["C", "2i", 0.0156, 0.2276, 0.503], ["C", "2i", 0.0226, 0.0637, 0.2669], ["C", "2i", 0.0804, 0.6682, 0.4326], ["C", "2i", 0.2649, 0.9001, 0.7252], ["C", "2i", 0.3547, 0.8727, 0.6096], ["C", "2i", 0.3619, 0.6099, 0.4685], ["N", "2i", 0.0704, 0.863, 0.6442], ["N", "2i", 0.2591, 0.7131, 0.5006], ["H", "2i", 0.0301, 0.9537, 0.2868], ["H", "2i", 0.0544, 0.9619, 0.8549], ["H", "2i", 0.1597, 0.1431, 0.2995], ["H", "2i", 0.2863, 0.83, 0.802], ["H", "2i", 0.3195, 0.0241, 0.7964], ["H", "2i", 0.299, 0.4958, 0.4766], ["H", "2i", 0.3487, 0.9569, 0.5468], ["H", "2i", 0.3651, 0.5928, 0.3524], ["H", "2i", 0.4958, 0.8848, 0.6668], ["H", "2i", 0.4996, 0.6635, 0.5528], ["S", "2i", 0.0389, 0.5064, 0.7074], ["S", "2i", 0.2271, 0.2364, 0.6026], ["I", "2i", 0.2446, 0.7711, 0.117], ["I", "2i", 0.3701, 0.2878, 0.0904]], "relaxed_in": "r²SCAN+rVV10", "starting_structure": "a measured one from the Crystallography Open Database"}, "values": {"electron_mass_mₑ": 3.9, "electron_masses_by_direction_mₑ": {"at 12° from b": 2.5, "at 10° from the normal to the ab plane": 4.4, "at 16° from the normal to the bc plane": 6.8}, "electron_density_of_states_mass_mₑ": 3.1, "effective_density_of_conduction_states_at_300_K_per_cm3": 1.4e+20, "conduction_bottom_at": "zone-boundary point k = (0, 0.5, 0)", "distance_to_the_next_conduction_band_eV": 0.21, "hole_mass_mₑ": 4.3, "hole_masses_by_direction_mₑ": {"at 12° from b": 3.3, "at 22° from [10−1]": 3.9, "at 18° from the normal to the ab plane": 6.7}, "hole_density_of_states_mass_mₑ": 3.3, "effective_density_of_valence_states_at_300_K_per_cm3": 1.5e+20, "valence_top_at": "zone-boundary point k = (0, 0, 0.5)", "distance_to_the_next_valence_band_eV": 0.13}, "ground_state": {"method": "r²SCAN+rVV10", "program": "dft", "energy_above_hull_meV_per_atom": 181, "magnetic_order": "none"}, "notes_on_the_results": {"notes": ["The remaining notes are on the crystal's structure and ground state.", "Its volume ends 5% smaller than in the measured structure from which it began. The calculation leaves out thermal and zero-point expansion."], "on_the_method": {"known_error": "We have no test on bands as narrow as its electrons' and holes', whose masses depend strongly on the functional, and whose real carriers often hop as small polarons."}}, "run_times": {"this_property": ["r²SCAN+rVV10 single point with band energies, 4 runs (48 atoms, 18 k-points): from 20 s (bands at 50 k-points) to 65 s (bands at 320 k-points) on 16 vCPUs (AMD EPYC), summing to 3.3 min.", "BoltzTraP2, band interpolation and Boltzmann transport (48 atoms, 7 bands, 313 irreducible k-points): 3 s on 4 vCPUs (Intel Xeon).", "Together these used 53 vCPU-minutes."]}}